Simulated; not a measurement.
{"formula": "CaAgAl6", "space_group": "P4/mmm", "property": "electric field gradients and quadrupole couplings", "method": {"name": "r²SCAN", "program": "dft", "known_error": "In our tests on 74 crystals, 83 quadrupole couplings of various elements lay typically 10% from the measured ones, and within 25% four times in five, though small ones can be far off."}, "notes": ["The gradients are for atoms at rest. Vzz is the tensor's principal value of largest size. A coupling is the size of eQVzz/h, for the isotope's tabulated quadrupole moment Q (Stone, IAEA, INDC(NDS)-0833, 2021). A site's number counts its element's sites in the structure's order."], "caution": "Some of these results are doubtful; see the notes after them.", "structure": {"cell": {"a": 4.266, "c": 8.74}, "sites": [["Ca", "1a", 0, 0, 0], ["Ag", "1b", 0, 0, 0.5], ["Al", "2h", 0.5, 0.5, 0.1464], ["Al", "4i", 0, 0.5, 0.3251]], "relaxed_in": "r²SCAN", "starting_structure": "a calculated one from the Alexandria database"}, "values": {"sites": {"Ca": {"Vzz_1e21_V_per_m2": 0.99, "asymmetry": 0.0, "isotope": "43Ca", "quadrupole_coupling_size_MHz": 0.98, "highest_NQR_line_MHz": 0.21}, "Ag": {"Vzz_1e21_V_per_m2": -1.1, "asymmetry": 0.0}, "Al1": {"Vzz_1e21_V_per_m2": -0.73, "asymmetry": 0.0, "Vzz_axis": "along c (towards a neighbouring Al)", "isotope": "27Al", "quadrupole_coupling_size_MHz": 2.57, "highest_NQR_line_MHz": 0.772}, "Al2": {"Vzz_1e21_V_per_m2": 0.53, "asymmetry": 0.99, "isotope": "27Al", "quadrupole_coupling_size_MHz": 1.87, "highest_NQR_line_MHz": 0.495}}}, "ground_state": {"method": "r²SCAN", "program": "dft", "energy_above_hull_meV_per_atom": 40, "magnetic_order": "none"}, "notes_on_the_results": {"notes": ["At Al2, a coarser mesh of k-points changes the gradient by 6%.", "By Löwdin's projections, Al1's p orbital along the axis of Vzz holds 0.83 electrons, and the two across it 0.82 each on average; Al2's p orbital along the axis of Vzz holds 0.65 electrons, and the two across it 0.79 each on average. These counts move charge from anions to cations, so they compare only between sites with like neighbours, and to about 0.03 electron. In our tests an imbalance of under 0.2 electron followed the gradient poorly.", "At Ca and Ag, a coarser mesh of k-points may change the gradient by up to a quarter, or by 0.04 × 10²¹ V/m² where it is small.", "Where the asymmetry is near 1, Vzz's sign and axis say little."]}, "run_times": {"this_property": ["r²SCAN single point with electric field gradients (8 atoms, 2,560 k-points): 6 s on 16 vCPUs (AMD EPYC).", "r²SCAN single point with electric field gradients (8 atoms, 1,210 k-points): 12 s on 4 vCPUs (AMD EPYC).", "r²SCAN single point (8 atoms, 512 k-points): 9 s on 4 vCPUs (AMD EPYC).", "Together these used 3.0 vCPU-minutes."]}}